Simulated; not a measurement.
{"formula": "K4Sn3Se8", "space_group": "Ccce", "property": "Bader charges", "method": {"name": "r²SCAN+rVV10, with Bader's analysis of the density", "program": "our DFT code", "known_error": "In our tests on over 100 crystals, our DFT code's and VASP's mean charges of an element differed by 0.01 e in the median, and by about 0.3 e at most, in perchlorates, where our DFT code's match a calculation with all the electrons."}, "notes": ["Sites are numbered by element in the order of the structure's list, and are given only where an element's atoms differ by 0.05 e or more.", "A Bader charge is not an oxidation state: in a salt it's usually smaller, and in an alloy it also counts how the atoms share the space.", "Our own script averages the atoms' charges, and gives any maximum of the density on a bond between two like atoms of a non-metal or metalloid to those atoms.", "The values leave out spin–orbit coupling.", "The remaining notes are on the crystal's structure and ground state.", "The gap in r²SCAN+rVV10 is typically 20 to 30% too narrow, by our tests."], "structure": {"origin_choice": 2, "cell": {"a": 8.174, "b": 27.846, "c": 8.147}, "sites": [["K", "8f", 0, 0.5165, 0.25], ["K", "8f", 0, 0.6435, 0.25], ["Sn", "4a", 0, 0.25, 0.25], ["Sn", "8f", 0, 0.1235, 0.25], ["Se", "16i", 0.1649, 0.1892, 0.0853], ["Se", "16i", 0.1831, 0.0763, 0.4335]], "relaxed_in": "r²SCAN+rVV10", "starting_structure": "a calculated one from the Materials Project"}, "values": {"mean_charges_e": {"K": 0.81, "Sn": 1.27, "Se": -0.88}, "charges_of_unlike_sites_e": {"Se1": -0.78, "Se2": -0.98}, "mean_basin_volumes_Å3": {"K": 21.7, "Sn": 20.4, "Se": 38.6}}, "ground_state": {"method": "r²SCAN+rVV10", "program": "our DFT code", "energy_above_hull_meV_per_atom": 0, "magnetic_order": "none"}, "run_times": {"this_property": ["Our DFT code, r²SCAN+rVV10 single point with Bader charges (30 atoms, 48 k-points): 39 s on 16 vCPUs (AMD EPYC)."]}}